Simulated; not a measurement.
{"formula": "Bi12TiO20", "space_group": "I23", "property": "relaxed structure and ground state", "method": {"name": "PBE+D3", "program": "dft", "in_general": "The crystal is relaxed with density functional theory in a plane-wave PAW code, using PBE+D3, with spin. That is PBE, a GGA functional, with the D3(BJ) correction for dispersion forces. DFT starts from a learned potential's guess (PET-MAD or PET-OMat) where that lies near the starting structure, and from the starting structure too where the guess goes far. A few collinear magnetic orders are tried wherever a moment survives, and the relaxation keeps the starting symmetry unless such an order lowers it. All this is at 0 K, for perfectly ordered crystals, without zero-point energy, spin–orbit coupling or a Hubbard U.", "caveats": ["Spin–orbit coupling, which is left out, may narrow this gap. In our tests on 266 insulators with bismuth, pooled over methods from PBE and r²SCAN to hybrids and G₀W₀, it took 0.45 eV off the gap in the median, and up to 1.7."]}, "values": {"volume_Å3_per_atom": 16.06, "density_g_per_cm3": 9.01, "formation_energy_eV_per_atom": -1.438, "band_gap_eV": 2.33, "least_direct_gap_eV": 2.74, "magnetic_order": "none"}, "structure": {"cell": {"a": 10.196}, "sites": [["Bi", "24f", 0.014, 0.176, 0.3192], ["Ti", "2a", 0, 0, 0], ["O", "8c", 0.193, 0.193, 0.193], ["O", "8c", 0.3962, 0.3962, 0.3962], ["O", "24f", 0.0122, 0.3674, 0.7528]], "relaxed_in": "PBE+D3", "starting_structure": "a calculated one from the Materials Project", "before_relaxation": {"space_group": "I23", "cell": {"a": 10.18}, "sites": [["Bi", "24f", 0.0148, 0.1766, 0.3195], ["Ti", "2a", 0, 0, 0], ["O", "8c", 0.1941, 0.1941, 0.1941], ["O", "8c", 0.3961, 0.3961, 0.3961], ["O", "24f", 0.0114, 0.3679, 0.7515]]}}, "notes_on_the_results": {"notes": ["Relaxed Bi₁₂TiO₂₀: space group I23, 33 atoms in the primitive cell, 16.06 Å³ per atom, 9.01 g/cm³", "Neighbours: Bi has 5 O (3 at 2.10 to 2.24 and 2 at 2.59 to 2.61 Å) [2 more O at 3.09 to 3.18 Å]. Ti has 4 O at 1.83 Å [TiO₄ tetrahedron]. O1 has 3 Bi at 2.24 Å. O2 has 1 Ti at 1.83 Å and 3 Bi at 2.61 Å. O3 has 3 Bi (1 at 2.10, 1 at 2.24 and 1 at 2.59 Å, the nearest two 118° apart). The shortest Bi–Bi distance is 3.60 Å and Bi–Ti 3.72 Å.", "Formation energy: −1.438 eV per atom, from rhombohedral Bi (space group R-3m), ω-Ti (space group P6/mmm; PBE+D3 puts this form 15 meV per atom lower than hcp Ti) and O₂ molecules.", "Magnetism: no moments survive from a start with parallel spins.", "Band gap (PBE+D3): 2.33 eV, indirect, from Γ to H. The least direct gap is 2.74 eV, at a point near k = (0.61, 0.07, 0). Spin–orbit coupling, which is left out, may narrow this gap. In our tests on 266 insulators with bismuth, pooled over methods from PBE and r²SCAN to hybrids and G₀W₀, it took 0.45 eV off the gap in the median, and up to 1.7. Here k is in the reciprocal axes of the conventional cell."]}, "run_times": {"this_calculation": ["The learned potential PET-MAD, first guess at the structure, which DFT may not use (33 atoms): 13 s on 4 vCPUs (AMD EPYC).", "PBE+D3 single point (33 atoms, 3×3×3 k-mesh, spin-polarised): 35 s on 4 vCPUs (AMD EPYC).", "PBE+D3 relaxation (33 atoms, 3×3×3 k-mesh, 7 steps): 2.3 min on 4 vCPUs (Intel Xeon).", "PBE+D3 relaxation (33 atoms, 5×5×5 k-mesh, 2 steps): 30 s on 16 vCPUs (Intel Xeon).", "PBE+D3 single point with band energies, 2 runs (33 atoms, 3×3×3 k-mesh): 17 s (bands at 25 k-points) and 25 s (bands at 37 k-points) on 16 vCPUs (AMD EPYC).", "PBE+D3 single point with band energies (33 atoms, 3×3×3 k-mesh, bands at 19 k-points): 73 s on 4 vCPUs (AMD EPYC).", "s-dftd3, D3 dispersion energies at several volumes (33 atoms): 1 s on 4 vCPUs (AMD EPYC).", "Together these used 36 vCPU-minutes."]}}